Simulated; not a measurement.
{"formula": "BaScO(AsO4)", "space_group": "C2/c", "property": "orbital make-up of the electronic states", "method": {"name": "r²SCAN, with Löwdin's projections of the states", "program": "our DFT code", "known_error": "In our tests on 61 crystals, our DFT code and VASP agreed within 0.05 eV on a centre and 1 point on a share nine times in ten, but another choice of orbitals often changes a share by 10 to 60% of itself, and typically moves a centre by 0.1 eV, or by 0.3 for an early metal's d and 0.7 for a metal's p."}, "notes": ["Our DFT code projects the states on free atoms' orbitals, made orthogonal by Löwdin's method, and our own script averages over energy, so counts and shares are approximate.", "A shell's centre is the mean energy of the middle 80% of its filled states, over all its element's atoms, and its marks are the means around their 10% and 90% points. Its count includes its share of the bonds, so a formally empty shell has one too.", "What a shell has below the lowest energy that is counted, as in the 2s bands of N, O and F, is left out, so its count can be short.", "Energies are from the valence-band top, and states are counted down to −12 eV, or −17 for Ba 5p and As 4s. A shell may have gaps between its marks, so its centre is a mean and needn't be a level. Weight in a distant band can pull a mark far out, and the centre too.", "The shares of the highest filled and the lowest empty state are means over any states that are degenerate with them. Those within 0.3 eV can differ, since a flatter band nearby can outweigh that state.", "The rest of the states lies in shells that aren't named, such as most elements' outer s, or in no orbital, as between the atoms. At the lowest empty state it is so large that the named shells are a poor description. Most metals' empty p shells aren't projected on, so their neighbours' counts and shares take in part of that weight.", "The empty d shell of Ba is projected on for the shares, and not for the counts.", "The d shells of Ba and Sc are wide enough to take in part of the neighbours' states, so their weight in the filled states can be too high.", "These states are calculated without spin–orbit coupling, which would split Ba 5p.", "The remaining notes are on the crystal's structure and ground state.", "The gap in r²SCAN is typically 20 to 30% too narrow, by our tests."], "structure": {"cell": {"a": 7.164, "b": 9.616, "c": 7.427, "beta": 112.84}, "sites": [["Ba", "4e", 0, 0.33, 0.25], ["Sc", "4a", 0, 0, 0], ["As", "4e", 0, 0.6878, 0.25], ["O", "4e", 0, 0.0683, 0.25], ["O", "8f", 0.0953, 0.2106, 0.6187], ["O", "8f", 0.1783, 0.4164, 0.9112]], "relaxed_in": "r²SCAN", "starting_structure": "a calculated one from the Alexandria database"}, "values": {"filled_shells": {"Ba 5p": {"electrons_per_atom": 5.9, "centre_eV": -10.49, "lower_mark_eV": -10.7, "upper_mark_eV": -8.8}, "Sc 3d": {"electrons_per_atom": 1.2, "centre_eV": -2.25, "lower_mark_eV": -5.6, "upper_mark_eV": -0.5}, "As 4s": {"electrons_per_atom": 0.5, "centre_eV": -8.69, "lower_mark_eV": -9.6, "upper_mark_eV": -8.6}, "As 4p": {"electrons_per_atom": 1.2, "centre_eV": -5.24, "lower_mark_eV": -5.6, "upper_mark_eV": -4.0}, "O 2p": {"electrons_per_atom": 5.1, "centre_eV": -2.53, "lower_mark_eV": -5.9, "upper_mark_eV": -0.6}}, "shares_within_0.3_eV_of_the_valence_band_top_percent": {"O 2p": 92, "Sc 3d": 2, "Ba 5d": 2, "the rest": 4}, "shares_within_0.3_eV_of_the_conduction_band_bottom_percent": {"Sc 3d": 27, "As 4s": 16, "O 2p": 14, "Ba 5d": 4, "the rest": 39}, "shares_of_the_highest_filled_state_percent": {"O 2p": 94, "Ba 5d": 1, "the rest": 4}, "shares_of_the_lowest_empty_state_percent": {"Sc 3d": 24, "As 4s": 16, "O 2p": 12, "Ba 5d": 4, "the rest": 44}}, "ground_state": {"method": "r²SCAN", "program": "our DFT code", "energy_above_hull_meV_per_atom": 62, "magnetic_order": "none"}, "notes_on_the_results": {"notes": ["The highest energy at which Ba 5p holds most of the states is −10.22 eV, and the next band begins 1.20 eV above that."]}, "run_times": {"this_property": ["Our DFT code, r²SCAN single point with density of states, 2 runs (16 atoms, 100 k-points, 800-point k-mesh for the density of states): 29 to 32 s each on 16 vCPUs (AMD EPYC).", "Of these, the runs added for the analysis of the shells (methods run: r²SCAN) used 8.5 vCPU-minutes.", "Of these, the runs added for the analysis of the band edges (methods run: r²SCAN) used 7.7 vCPU-minutes.", "A calculation may also rest on runs that weren't added for it."]}}